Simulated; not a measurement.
{"formula": "Ti2IrPd5", "space_group": "Pbam", "property": "plasma frequency and Fermi velocity", "method": {"name": "r²SCAN", "program": "The DFT code and BoltzTraP2 26.3.1", "known_error": "In our tests on 28 metals, its plasma frequencies missed the measured ones by 13% in the median and were mostly too high, most of all in the magnets Fe and FeSn, at 1.7 and 2.6 times the measured."}, "notes": ["BoltzTraP2 interpolated the bands from 2699 irreducible k-points. The sums over the Fermi surface are at 300 K, without spin–orbit coupling. The plasma frequency is Drude's, unscreened. All electrons are taken to have one mean free path λ, which isn't calculated. Correlations that make electrons heavier are left out."], "values": {"plasma_frequency_eV": 3.18, "rms_fermi_velocity_1e5_m_per_s": 3.58, "resistivity_times_mean_free_path_1e-16_ohm_m2": 19.8, "lowest_plasma_frequency_eV": 2.77, "highest_plasma_frequency_eV": 3.55, "resistivity_times_mean_free_path_along_best_axis_1e-16_ohm_m2": 16.1, "resistivity_times_mean_free_path_along_worst_axis_1e-16_ohm_m2": 26.8}, "structure": {"cell": {"a": 5.523, "b": 11.042, "c": 3.853}, "sites": [["Ti", "4g", 0.2331, 0.119, 0], ["Ir", "2b", 0, 0, 0.5], ["Pd", "2d", 0, 0.5, 0.5], ["Pd", "4g", 0.2461, 0.3743, 0], ["Pd", "4h", 0.0085, 0.7496, 0.5]], "relaxed_in": "r²SCAN", "starting_structure": "a calculated one from the Alexandria database"}, "ground_state": {"method": "r²SCAN", "program": "dft", "energy_above_hull_meV_per_atom": 32, "magnetic_order": "none"}, "notes_on_the_results": {"notes": ["The plasma frequency is 3.55 eV along a, 3.18 along c and 2.77 along b, with a root mean square of 3.18. On their own k-mesh, these sums have 0.44 states per eV and atom at the Fermi level.", "The resistivity times λ is 16.1 × 10⁻¹⁶ Ω m² along a, 19.2 along c and 26.8 along b, with a harmonic mean of 19.8."]}, "run_times": {"this_property": ["r²SCAN single point with band energies, 14 runs (16 atoms, 180 k-points): from 19 s (bands at 540 k-points) to 58 s (bands at 320 k-points) on 16 vCPUs, summing to 8.6 min.", "BoltzTraP2, band interpolation and Boltzmann transport, 5 runs (16 atoms): from 4 s (10 bands, 64 irreducible k-points) to 52 s (10 bands, 2,699 irreducible k-points) on 4 vCPUs (AMD EPYC), summing to 77 s.", "Together these used 2.4 vCPU-hours."]}}